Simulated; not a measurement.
{"formula": "BaSc2Si3O10", "space_group": "P2_1/m", "property": "point defect", "of": {"defect": "La on Ba's site"}, "method": {"name": "HSE06 supercell at one k-point, with the atoms held where r²SCAN left them after a search in PBEsol, and corrected for its size", "program": "VASP 6.6.1, with our DFT code for the band gap and the permittivities, and pydefect 0.10.1 for the correction"}, "notes": ["Charges from +1 to −1 were calculated, in a supercell of 96 atoms whose images lie 9.6 Å apart. There, at one mean-value k-point, away from Γ, VASP relaxed twelve defect structures with PBEsol, and then, with r²SCAN, the best at each charge that the defect held. A relaxation stops, often at its first step in the second functional, once it is predicted to gain under 4 meV more in the first or 8 meV in the second, and that gain is counted. One that runs out of steps may have up to 50 meV left. The size correction (after Kumagai and Oba) uses a static permittivity of 9.6 to 10.5 by axis.", "Where La has a partly filled d or f shell, its levels are less sure, since its structures and spins come from semilocal functionals, and a hybrid too can misplace such a shell.", "Each charge's spin was chosen at a k-point that splits degenerate levels, and in PBEsol unless another came close there, so a higher one may be the true one. Only the nearest neighbours are listed, so longer bonds may be left out.", "The remaining notes are on the crystal's structure and ground state.", "The gap in r²SCAN is typically 20 to 30% too narrow, by our tests."], "caution": "Some of these results are doubtful; see the notes after them.", "values": {"host_band_gap_eV": 6.84, "stable_charges": [1, 0, -1], "transition_levels": [{"charges": "+1/0", "above_valence_band_eV": 5.73, "below_conduction_band_eV": 1.11}, {"charges": "0/-1", "above_valence_band_eV": 6.07, "below_conduction_band_eV": 0.77}]}, "structure": {"cell": {"a": 5.281, "b": 11.948, "c": 6.602, "beta": 107.19}, "sites": [["Ba", "2e", 0.2396, 0.25, 0.4758], ["Sc", "4f", 0.1518, 0.6018, 0.1777], ["Si", "2e", 0.427, 0.25, 0.0121], ["Si", "4f", 0.3028, 0.5537, 0.7104], ["O", "2e", 0.1238, 0.25, 0.8614], ["O", "2e", 0.6539, 0.25, 0.8928], ["O", "4f", 0.102, 0.5424, 0.8577], ["O", "4f", 0.1482, 0.6116, 0.4865], ["O", "4f", 0.4566, 0.0608, 0.6989], ["O", "4f", 0.4587, 0.1424, 0.1686]], "relaxed_in": "r²SCAN", "starting_structure": "a measured one from the Crystallography Open Database"}, "ground_state": {"method": "r²SCAN", "program": "our DFT code", "energy_above_hull_meV_per_atom": 0, "magnetic_order": "none"}, "notes_on_the_results": {"notes": ["VASP then ran HSE06 on three of the defect's structures and on the perfect cell, with the atoms held. Those are the states that were stable in r²SCAN or might become so, with any other spin that lay lowest in PBEsol but that neither of the two could hold, and the hybrid hasn't tested any other charge. The valence-band top is the perfect cell's highest level, moved by r²SCAN's step from its k-point to the true top, and the gap of 6.8 eV is HSE06's by our DFT code.", "As the Fermi level rises through the gap, the defect's charge goes from +1 to 0, then −1. (+1/0) lies 5.73 eV above the valence-band top and 1.11 eV below the conduction-band bottom. (0/−1) lies 6.07 eV above the valence-band top and 0.77 eV below the conduction-band bottom.", "Counting from the valence-band top, the study from r²SCAN's energies, in the same gap, has (+1/0) at 5.54 eV; (0/−1) at 5.96 eV.", "At a charge of +1, it has 8 O at 2.49 to 3.01 Å, where Ba had 8 O at 2.70 to 2.97 Å, and lies 0.3 Å off the site. At a charge of 0, with one unpaired electron and 88% of the atoms' spin on one La and two Sc, it has 8 O at 2.52 to 2.96 Å, where Ba had 8 O at 2.70 to 2.97 Å, and lies 0.3 Å off the site. At a charge of −1, with two unpaired electrons and 87% of the atoms' spin on four Sc and one La, it has 8 O at 2.51 to 3.04 Å, where Ba had 8 O at 2.70 to 2.97 Å, and lies 0.3 Å off the site.", "In the study in r²SCAN, the last electron at a charge of −1 is bound hardly more deeply, if at all, than one that traps itself in the perfect crystal, which gains 0.98 eV with its self-interaction avoided. So it may belong or pass to the host, and that charge may not be stable. HSE06 often makes so wide a gap too narrow, by a few tenths of an eV or, in the widest, by over 2 eV, so levels may lie further from one edge or both than is given, and one just inside the true gap may be missed."], "on_the_method": {"known_error": "Twenty donors' levels were 0.13 eV from measured ones on average, but the eight deeper than 0.1 eV were 0.3 off and the worst 1.2."}}, "run_times": {"this_property": ["Our DFT code, r²SCAN single point (32 atoms, 24 k-points): 22 s on 4 vCPUs (AMD EPYC).", "Our DFT code, HSE06 single point with band energies (32 atoms, 12 k-points, bands at 3 k-points): 1.8 min on 16 vCPUs (AMD EPYC).", "Our DFT code, r²SCAN single point with band energies (32 atoms, 48 k-points, bands at 4 k-points): 25 s on 16 vCPUs (AMD EPYC).", "Our DFT code, r²SCAN DFPT Γ-point phonons, permittivity and Born charges with their ground state (32 atoms, 24 k-points, further k-points of its own for the field's response): 81 s on 16 vCPUs (AMD EPYC).", "pydefect, finite-size charge corrections, 13 runs: 2 to 4 s each on 4 vCPUs, summing to 31 s.", "Its runs, timed or not, include those on the perfect crystal, and the semilocal search for the defect's structures."]}}